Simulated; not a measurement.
{"formula": "Sc2Mg2InGa", "space_group": "P-6m2", "property": "relaxed structure and formation energy", "method": {"name": "r²SCAN", "program": "dft", "known_error": "On alloys and other crystals with few anions or none in our tests, it missed measured formation enthalpies by 0.05 eV per atom and volumes by 1.5% on average. Its competing phases and elements may have used any of our builds. Put on one zero, their energies agreed within 0.13 meV per atom in nine of ten, but about one magnetic run in fifty ended in another state."}, "notes": ["A learned potential took the relaxation's first steps, and DFT finished it. No distortion of lower symmetry was looked for, except any that an order of spins or orbitals brings, so the crystal may be unstable against one.", "The hull is built from a list of measured and predicted phases of these elements, in the same method. Most of those were relaxed by a learned potential and then loosely by DFT, which in a few left the potential's cell as it was.", "In our tests the cohesive energies of 22 transition metals missed by 0.4 eV per atom on average, and a compound carries its elements' errors in proportion.", "The states at the Fermi level are averaged over about 0.1 eV.", "A label such as Mg1 counts that element's sites, in the structure's order.", "Our list of phases has no other structure of this formula, so none was compared."], "caution": "Some of these results are doubtful; see the notes after them.", "values": {"formation_energy_eV_per_atom": -0.387, "energy_above_hull_meV_per_atom": 47, "cohesive_energy_eV_per_atom": 3.17, "band_gap_eV": 0.0, "states_at_fermi_level_per_eV_per_atom": 0.62, "unenhanced_sommerfeld_coefficient_mJ_per_K2_per_mol_of_atoms": 1.46, "density_g_per_cm3": 4.27, "volume_Å3_per_atom": 20.94, "magnetic_order": "ferromagnetic", "kind_of_order_is_decided_in_this_method": false, "net_moment_μB_per_formula_unit": 0.2, "dimensions_of_bonding": 3, "is_polar": false, "nearest_neighbours_Å": {"Mg–Ga": 2.72, "Mg–In": 2.72, "Sc–Mg": 3.16}, "neighbours": {"Sc": "6 Mg (3 at 3.16 and 3 at 3.19 Å), 3 Ga at 3.16 Å, 3 In at 3.19 Å and 2 Sc at 3.20 and 3.33 Å", "Mg1": "3 Ga at 2.72 Å, 6 Sc at 3.16 Å and 2 In at 3.26 Å", "Mg2": "3 In at 2.72 Å, 6 Sc at 3.19 Å and 2 Ga at 3.26 Å", "In": "5 Mg (3 at 2.72 and 2 at 3.26 Å) and 6 Sc at 3.19 Å", "Ga": "5 Mg (3 at 2.72 and 2 at 3.26 Å) and 6 Sc at 3.16 Å"}, "lowest_mixture_of_other_formulas": [{"formula": "ScMg2In", "space_group": "P4/mmm", "share_of_atoms": 0.5, "formation_energy_eV_per_atom": -0.302, "structure_is_from": "Alexandria"}, {"formula": "Sc2MgGa2", "space_group": "P4/mbm", "share_of_atoms": 0.417, "formation_energy_eV_per_atom": -0.57, "structure_is_from": "the Materials Project"}, {"formula": "ScIn", "space_group": "P4/mmm", "share_of_atoms": 0.083, "formation_energy_eV_per_atom": -0.556, "structure_is_from": "the Materials Project"}], "energy_above_that_mixture_meV_per_atom": 47}, "structure": {"cell": {"a": 4.715, "c": 6.527}, "sites": [["Sc", "2g", 0, 0, 0.2449], ["Mg", "1c", "1/3", "2/3", 0], ["Mg", "1f", "2/3", "1/3", 0.5], ["In", "1d", "1/3", "2/3", 0.5], ["Ga", "1e", "2/3", "1/3", 0]], "relaxed_in": "r²SCAN", "before_relaxation": {"source": "a calculated one from the Open Quantum Materials Database", "space_group": "P-6m2", "cell": {"a": 4.743, "c": 6.515}, "sites": [["Sc", "2g", 0, 0, 0.245], ["Mg", "1c", "1/3", "2/3", 0], ["Mg", "1f", "2/3", "1/3", 0.5], ["In", "1d", "1/3", "2/3", 0.5], ["Ga", "1e", "2/3", "1/3", 0]]}}, "notes_on_the_results": {"notes": ["The formation energy is relative to hcp Sc (ferromagnetic in r²SCAN, unlike the real metal; the moments lower that metal by about 40 meV per Sc atom), hcp Mg, tetragonal In and α-Ga.", "The magnetic order is undecided, since the lowest states are too close to rank with confidence. DFT often gives a metal weak moments that the real one lacks, so this one's may not be real."]}, "run_times": {"relaxation_and_ground_state": ["The learned potential PET-MAD, first guess at the structure, which DFT may not use (6 atoms): 12 s on 4 vCPUs (AMD EPYC).", "r²SCAN single point, 11 runs: from 7 s (6 atoms, 384 k-points, light settings) to 33 s (6 atoms, 968 k-points, spin-polarised) on 4 vCPUs (AMD EPYC), summing to 3.3 min.", "r²SCAN single point, 2 runs (12 atoms, 192 k-points, spin-polarised, light settings): 12 to 15 s each on 16 vCPUs.", "r²SCAN relaxation (6 atoms, 384 k-points, 5 steps): 16 s on 4 vCPUs (AMD EPYC).", "r²SCAN relaxation, 2 runs (6 atoms, 968 k-points, 4 steps): 9 s and 15 s (spin-polarised) on 16 vCPUs (AMD EPYC).", "r²SCAN single point with band energies (6 atoms, 968 k-points, bands at 152 k-points, spin-polarised): 18 s on 16 vCPUs (AMD EPYC).", "Together these used 33 vCPU-minutes."]}}